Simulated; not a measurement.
{"step": "Al(N(CH3)2)2Cl* → Al(N(CH3)2)2* + Cl*", "face": "Al₃Sc(111)", "about": "Part of a network of reactions for the thermal atomic layer deposition of Al3Sc on itself. The slab was cut from the crystal at rev-vdW-DF2's lattice (a = 4.094 Å), and is 7.3 Å thick, with its lowest 50% of atoms held and Al and Sc outermost. In rev-vdW-DF2 it had the lowest surface energy of 9 endings of 5 low-index faces that aren't polar, each in its smallest cell, at chemical potentials midway between those of the film's equilibria with its two neighbouring solids. In rev-vdW-DF2's tests of this slab with Cl, CO and an adatom, a finer k-mesh than the energies' moved an energy of adsorption by up to 0.03 eV (2.3%), a wider cell (where the site was the same) by 0.04 eV (2.8%), and more held layers by 0.11 eV (7.6%), where the percentages are of those energies' mean size.", "method": "Plane-wave PAW DFT in our DFT code. rev-vdW-DF2 made the structures and vibrations, from starts that learned potentials proposed, and r²SCAN+rVV10, optB88-vdW and RPBE are single points on those structures. optB88-vdW is close kin to rev-vdW-DF2, so their agreement shows little, and RPBE has no dispersion, so it binds large fragments too weakly. A star marks what is adsorbed. Each fragment is alone in its cell on a clean face, where a film that grows is crowded and rough. Energies are electronic, with no zero-point energy unless they say so. The slab is Al48Sc16, with its lowest 32 atoms held, in a cell of 1.16 nm² by 25 Å, with a dipole correction. Its k-mesh is 2×2 shifted for structures and 3×3 shifted for energies, which are extrapolated from a Gaussian smearing of 0.2 eV. Each energy had a search for lower electronic states. rev-vdW-DF2's also tested for a magnet, and the other methods have spin only where it found one. Wavenumbers are with the slab held still, so by the reduced mass the stretch of a bond to one of its atoms is too low, by up to about half where that atom is much the lighter. Reactants and products are each at their lowest found, and apart, from runs that aren't among those timed here. Free molecules and solids were relaxed in rev-vdW-DF2 too, in cells and meshes of their own, and each method has one cutoff for them and the slab. Atoms count as bonded within 1.22 times the sum of their covalent radii plus 0.1 Å, and hollows of different stacking aren't told apart.", "search": "The learned potential PET-MAD began 18 scans and 40 guesses with the bonds half made, and refined the lowest, which it also tried at 24 other places. Another learned potential climbed from 32 copies of the lowest tops. DFT tried 4 of the lowest paths, and a lower one may exist. Moves between sites and conformers are taken to be faster than the step. One calculator jumped between all these structures, which is the likely cause of any warning on its trajectory's energy.", "known_errors": ["Against 15 barriers of small molecules on Ru, Rh, Ir and NiAl, derived from measurements (three are those of functionals that match molecular beams, one of them RPBE), the mean absolute error was 0.41 eV (46% of the mean size) in rev-vdW-DF2, 0.50 (55%) in r²SCAN+rVV10, 0.35 (39%) in optB88-vdW and 0.16 (18%) in RPBE. On average rev-vdW-DF2 put the 7 from the gas 0.56 eV (77%) too low, the 5 splittings on the surface 0.29 eV (31%) too low and the 3 recombinations 0.28 eV (22%) too high. In rev-vdW-DF2, 29 differences between them of over 0.2 eV (0.87 on average) were 58% off, and 86% had the right sign. So rev-vdW-DF2 missed our pass mark (0.2 eV and 25%, with differences under 50% off and 85% right in sign). RPBE met it. Trends between faces are barely tested. No measured case had a halogen, a precursor or a large ligand, or was on Mo or a silicide.", "In all 26 whole reactions that were checked against tabulated enthalpies (of metal halides, carbonyls and RuO₄), all four methods put the way from the gaseous precursor to the film too far uphill, by a mean 1.6 to 1.9 eV a molecule (47% to 57% of the mean size). Their spread doesn't show this error, and how it's shared among the steps is unknown.", "A random 162 steps were searched again on PET-MAD alone, about three times as hard and from another seed. In rev-vdW-DF2 its top was over 0.1 eV lower (about 14% of a typical barrier) in 24, and that much higher in 11. Only 10 of the lower ones were converged saddles that lead to the products, and those were at most 0.5 eV lower.", "As a test of the program alone, VASP made r²SCAN+rVV10 single points on the same structures for 1099 steps of smaller fragments without spin. Its barriers differed from our DFT code's by a mean 0.004 eV (0.6% of their mean size), and by at most 0.03."], "outcome": "The top is a saddle that was converged on DFT's forces, with a negative curvature along its mode. DFT relaxations from its two sides gave the structures before and after it. Those could stop at 0.05 eV/Å, so either may be a shelf and no true minimum.", "top_above_the_reactants_eV": {"rev-vdW-DF2": 0.46, "r²SCAN+rVV10": 0.56, "optB88-vdW": 0.49, "RPBE": 0.37, "range": "0.19 eV, 40% of their mean size (0.10 eV without RPBE)"}, "top_above_the_free_molecule_eV": {"rev-vdW-DF2": -1.67, "r²SCAN+rVV10": -1.68, "optB88-vdW": -1.73, "RPBE": -0.21, "range": "1.52 eV, 115% of their mean size (0.06 eV without RPBE)", "signs": "agree"}, "reaction_energy_eV": {"rev-vdW-DF2": 0.07, "r²SCAN+rVV10": 0.11, "optB88-vdW": 0.11, "RPBE": -0.18, "range": "0.29 eV, 247% of their mean size (0.04 eV without RPBE)", "signs": "differ, but only by RPBE's"}, "rates": {"about": "By transition-state theory, at kT/h over the highest in free energy of the top and the two sides, with no tunnelling, diffusion or count of equivalent paths. Where two fragments meet, a constant is per site, and is to be multiplied by both coverages. The adsorbate's atoms vibrate harmonically on a rigid slab, with imaginary modes and those under 50 cm⁻¹ raised to that, which understates the entropy of what is loosely bound.", "°C": [200, 300, 400], "forward": {"rev-vdW-DF2_zero_point_change_to_the_top_eV": -0.06, "rev-vdW-DF2_prefactor_over_the_top_at_300_°C_per_s": "6.3e+13", "log10_rate_constant_per_s": {"rev-vdW-DF2": [9.4, 10.2, 10.8], "r²SCAN+rVV10": [8.3, 9.3, 10.0], "optB88-vdW": [9.1, 10.0, 10.6], "RPBE": [10.4, 11.0, 11.5], "range": [2.1, 1.7, 1.5], "range_without_RPBE": [1.1, 0.9, 0.8]}}, "backward": {"rev-vdW-DF2_zero_point_change_to_the_top_eV": 0.0, "rev-vdW-DF2_prefactor_over_the_top_at_300_°C_per_s": "1.6e+12", "log10_rate_constant_per_s": {"rev-vdW-DF2": [8.1, 8.8, 9.3], "r²SCAN+rVV10": [7.4, 8.3, 8.8], "optB88-vdW": [8.2, 8.9, 9.4], "RPBE": [6.4, 7.4, 8.2], "range": [1.8, 1.5, 1.2], "range_without_RPBE": [0.8, 0.6, 0.6]}}, "from_the_gas": {"about": "Of an ideal gas that is trapped at every collision, and then either leaves or takes this step, on 15 sites a nm².", "collisions_per_site_and_s_at_10_Pa": [6600.0, 6000.0, 5500.0], "log10_chance_per_collision": {"rev-vdW-DF2": [0.0, 0.0, 0.0], "r²SCAN+rVV10": [0.0, 0.0, 0.0], "optB88-vdW": [0.0, 0.0, 0.0], "RPBE": [-3.6, -3.9, -4.0], "range": [3.6, 3.9, 4.0], "range_without_RPBE": [0.0, 0.0, 0.0]}}}, "in_rev-vdW-DF2": {"apart": {"Al(N(CH3)2)2Cl*": "Al to 2 Al and 1 Sc; N to 1 Sc; N to 1 Al", "Al(N(CH3)2)2*": "Al to 2 Al and 1 Sc; N to 1 Sc", "Cl*": "Cl to 1 Al and 1 Sc"}, "along_the_path": {"before": {"eV_against_the_top_on_the_structures_mesh": -0.15, "parting_Al1–Cl20_Å": 2.2, "bonded": "Al to 2 Al and 1 Sc; N to 1 Sc"}, "top": {"eV_against_the_top_on_the_structures_mesh": 0.0, "parting_Al1–Cl20_Å": 2.81, "bonded": "Al to 2 Al and 1 Sc; N to 1 Sc; Cl to 1 Al and 1 Sc"}, "after": {"eV_against_the_top_on_the_structures_mesh": -0.31, "parting_Al1–Cl20_Å": 3.92, "bonded": "Al to 2 Al and 1 Sc; N to 1 Sc; Cl to 1 Al and 1 Sc"}}, "at_the_top": {"bonds_to_the_slab_Å": {"Al1–Al(s)": [2.71, 2.72], "Al1–Sc(s)": [2.92], "N15–Sc(s)": [2.4], "Cl20–Sc(s)": [2.61], "Cl20–Al(s)": [2.81]}, "own_bonds_Å": {"Al1–N6": 1.81, "C2–N6": 1.46, "N6–C7": 1.45, "Al1–N15": 1.9, "C11–N15": 1.48, "N15–C16": 1.48, "Al1–Cl20": 2.81}, "bader_charge_e": -0.74, "bader_charges_e": {"Al1": 1.63, "C2": 0.34, "N6": -1.39, "C7": 0.34, "C11": 0.3, "N15": -1.4, "C16": 0.3, "Cl20": -0.78}, "work_function_eV": {"clean": 4.43, "with_it": 4.1}, "d_band_centre_of_the_bonded_atoms_when_clean_eV": 1.95, "largest_move_of_a_slab_atom_Å": 0.25, "wavenumbers_cm-1": "67i 51 56 65 69 81 96 133 150 152 161 176 194 209 221 262 283 286 314 358 379 422 530 631 900 958 1020 1048 1072 1076 1088 1112 1126 1140 1206 1241 1382 1390 1410 1414 1416 1419 1426 1432 1437 1439 1452 1459 2787 2827 2869 2871 2887 2897 2916 2923 2975 2986 3016 3026", "structure_Å": "Al1 0.00 0.00 2.11; C2 0.46 -2.06 3.98; H3 1.48 -1.64 3.91; H4 0.24 -2.22 5.06; H5 0.48 -3.06 3.50; N6 -0.53 -1.18 3.38; C7 -1.85 -1.77 3.48; H8 -2.11 -1.96 4.54; H9 -2.62 -1.11 3.06; H10 -1.91 -2.75 2.95; C11 1.15 2.40 3.06; H12 1.97 3.13 2.93; H13 0.97 2.27 4.15; H14 0.24 2.82 2.61; N15 1.51 1.11 2.43; C16 2.68 0.57 3.15; H17 2.47 0.46 4.24; H18 2.97 -0.41 2.75; H19 3.54 1.25 3.04; Cl20 -2.44 1.40 2.13; Sc(s) 1.82 1.01 0.06; Al(s) -0.99 0.97 -0.23; Al(s) 0.41 -1.58 -0.06; Sc(s) -3.87 1.02 -0.01"}}, "notes": ["No barrier was sought between the gas and its adsorbed state."], "run_times": ["a search for a fragment's poses with the learned potential PET-MAD (84 atoms): 697 s on 16 vCPUs (Intel Xeon).", "a search for a step's saddles with the learned potential PET-MAD (84 atoms): 1,427 s on 16 vCPUs (AMD EPYC).", "rev-vdW-DF2 search for a saddle and its ends in our DFT code, with the learned potential PET-MAD choosing the steps, 2 runs (84 atoms): 483 to 528 s each on 16 vCPUs (AMD EPYC, Intel Xeon).", "rev-vdW-DF2 relaxation of a slab in our DFT code (64 atoms): 17 s on 16 vCPUs (AMD EPYC).", "rev-vdW-DF2 single point on a slab in our DFT code, with a search for lower electronic states, 3 runs (64 to 84 atoms): 14 to 414 s each on 16 vCPUs (AMD EPYC, Intel Xeon).", "r²SCAN+rVV10 single point on a slab in our DFT code, with a search for lower electronic states, 2 runs (64 to 84 atoms): 59 to 89 s each on 16 vCPUs (AMD EPYC).", "optB88-vdW single point on a slab in our DFT code, with a search for lower electronic states, 2 runs (64 to 84 atoms): 23 to 36 s each on 16 vCPUs (AMD EPYC).", "RPBE single point on a slab in our DFT code, with a search for lower electronic states, 2 runs (64 to 84 atoms): 12 to 35 s each on 16 vCPUs (AMD EPYC).", "searches for saddles and their ends with a learned potential, and not DFT (84 atoms): 16 s on one shared H100.", "rev-vdW-DF2 force constants of an adsorbate by finite differences in our DFT code, 4 runs (84 atoms): 298 to 397 s each on 16 vCPUs (AMD EPYC)."]}